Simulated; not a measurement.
{"material": "amorphous In₀.₆Ga₀.₄O₁.₅ on GaN", "family": "amorphous insulators on GaN and silicon carbide", "design": {"channel": "GaN", "host": "In", "guest": "Ga", "share": 0.4, "nitrogen": 0}, "what": "one cell of amorphous In₀.₆Ga₀.₄O₁.₅", "formula": "Ga19In29O72", "method": "Quenched from the melt with the learned potential PET-MAD, which also gave the vibrations, and relaxed with its cell in r²SCAN (our DFT code). The gap with vibrations is from one snapshot, so its difference from the gap at rest is noisy. A gap is at Γ. It passes over one filled level for every 20 anions, and up to as many empty ones that are spread over fewer than ten atoms. The optical permittivity is from r²SCAN in VASP.", "check_against_measurements": {"summary": "Barriers for holes were compared with 18 photoemission values from three groups, mostly of simple oxides on GaN. A change of insulator within one group's values was 0.63 eV off, against 1.03 eV for predicting no change, but among the metal oxides alone it was hardly better than predicting no change. Barriers for electrons failed the same check (1.6 eV off, no better than no change), and oxynitrides, the interface's own dipole and the other properties are unchecked.", "properties": {"barrier for holes": {"bar": "missed, with an error in a change of 0.63 eV, where 0.5 was allowed and predicting no change gives 1.03", "least_change_taken_as_resolved": "0.65 eV"}}, "failed": {"barrier for electrons": "an error in a change of 1.63 eV, against a bar of 0.50 and 1.60 for predicting no change"}}, "known_limit": "Against 12 measured cases on GaN and SiC, ten of this method's conduction edges were within about 0.8 eV, as often high as low. MgO's was about 3 eV too low, and that of an oxide of Al and Ti 1.5 eV too high. So a change in the barrier for electrons between insulators was no better than predicting none.", "caveats": ["By our own rule, a cell is partly crystallised if its cations' strongest Bragg peak is over half a perfect crystal's. Glassy ones have 0.15 to 0.4 of it, and some lie between.", "The hybrid's gaps of these glasses can miss those of real films by about 2 eV either way. Silica's is 9.9 eV against a measured 8.9 (Afanas'ev and Stesmans, 2000), and MgO's barriers on GaN are 2.3 eV for holes and 0.1 for electrons, against a measured 1.2 and 2.8 (Supardan and colleagues, 2019)."], "quench_ps": 13.8, "partly_crystallised": false, "density_g_cm3": 5.917, "optical_permittivity_zz": 3.983, "gap_ev": {"r2scan": 1.729, "hse06": 2.76, "dielectric_dependent_pbe0": 3.495, "dielectric_dependent_pbe0_with_vibrations": 3.306}, "cations": {"Ga": {"anions_around": 4.421, "median_bond_angstrom": 1.882}, "In": {"anions_around": 5.276, "median_bond_angstrom": 2.137}}, "largest_force_left_ev_angstrom": 0.049, "structure_from_learned_potential": {"lattice_angstrom": [[11.777, 0.0, 0.0], [0.0, 11.777, 0.0], [0.0, 0.0, 11.777]], "sites_fractional": [["Ga", 0.1561, 0.5164, 0.9073], ["O", 0.1088, 0.1295, 0.6711], ["Ga", 0.5042, 0.2798, 0.2102], ["O", 0.1701, 0.3732, 0.9961], ["O", 0.0536, 0.9691, 0.2305], ["O", 0.942, 0.174, 0.3523], ["O", 0.1118, 0.585, 0.048], ["In", 0.7816, 0.465, 0.4754], ["O", 0.5575, 0.945, 0.4346], ["Ga", 0.5607, 0.2783, 0.4752], ["O", 0.4166, 0.4608, 0.7], ["In", 0.1255, 0.5696, 0.4278], ["O", 0.971, 0.4621, 0.4682], ["O", 0.11, 0.9947, 0.4898], ["In", 0.3571, 0.6876, 0.3128], ["O", 0.8259, 0.8528, 0.5103], ["O", 0.7568, 0.5703, 0.1117], ["O", 0.5179, 0.2083, 0.067], ["O", 0.3381, 0.5717, 0.1629], ["O", 0.9407, 0.1572, 0.0908], ["O", 0.0662, 0.4523, 0.7993], ["O", 0.8991, 0.9608, 0.9328], ["O", 0.1233, 0.5626, 0.6056], ["O", 0.3384, 0.0788, 0.5538], ["O", 0.46, 0.901, 0.6369], ["Ga", 0.5169, 0.8383, 0.0501], ["In", 0.0133, 0.3392, 0.3383], ["O", 0.4829, 0.6883, 0.4874], ["Ga", 0.8924, 0.7412, 0.4228], ["In", 0.3032, 0.2045, 0.4323], ["In", 0.7602, 0.6335, 0.7367], ["In", 0.2059, 0.9885, 0.6455], ["In", 0.368, 0.2627, 0.9643], ["O", 0.6499, 0.7503, 0.6604], ["O", 0.1954, 0.7659, 0.2341], ["O", 0.3395, 0.3044, 0.1835], ["In", 0.6558, 0.0723, 0.1392], ["In", 0.4214, 0.281, 0.6975], ["O", 0.1312, 0.2528, 0.4569], ["O", 0.4209, 0.4298, 0.9778], ["O", 0.8941, 0.0892, 0.5721], ["Ga", 0.2419, 0.1778, 0.1819], ["Ga", 0.687, 0.5309, 0.9624], ["O", 0.777, 0.6392, 0.4596], ["In", 0.1148, 0.2727, 0.7699], ["O", 0.4633, 0.7689, 0.2007], ["O", 0.5595, 0.8753, 0.8826], ["O", 0.1014, 0.7008, 0.8102], ["In", 0.8735, 0.381, 0.8068], ["O", 0.1133, 0.2681, 0.1916], ["Ga", 0.4746, 0.5135, 0.1], ["O", 0.4011, 0.3246, 0.5249], ["O", 0.6781, 0.853, 0.062], ["O", 0.4809, 0.2148, 0.3538], ["Ga", 0.5323, 0.8851, 0.2895], ["Ga", 0.3809, 0.7942, 0.5469], ["In", 0.933, 0.5646, 0.0486], ["In", 0.7335, 0.9061, 0.8889], ["In", 0.2528, 0.7054, 0.0679], ["Ga", 0.0282, 0.2906, 0.0552], ["O", 0.2599, 0.1295, 0.0342], ["O", 0.6331, 0.5394, 0.8141], ["In", 0.0761, 0.7331, 0.6335], ["In", 0.2155, 0.4379, 0.1569], ["Ga", 0.4863, 0.0285, 0.5462], ["O", 0.2711, 0.085, 0.299], ["O", 0.8221, 0.3684, 0.3263], ["O", 0.6739, 0.2328, 0.2255], ["O", 0.2429, 0.803, 0.6233], ["O", 0.2832, 0.2542, 0.8044], ["O", 0.5143, 0.9738, 0.1602], ["O", 0.7533, 0.9903, 0.7209], ["O", 0.7636, 0.2394, 0.8031], ["O", 0.6932, 0.3718, 0.9954], ["O", 0.7015, 0.101, 0.9713], ["O", 0.9262, 0.3992, 0.1075], ["O", 0.8418, 0.5305, 0.8967], ["O", 0.6024, 0.4321, 0.4947], ["In", 0.6554, 0.7781, 0.4861], ["In", 0.7441, 0.3935, 0.1684], ["O", 0.5563, 0.4312, 0.2036], ["In", 0.4561, 0.5509, 0.8451], ["In", 0.7567, 0.7414, 0.1704], ["In", 0.0321, 0.8079, 0.1637], ["O", 0.7892, 0.0482, 0.2574], ["O", 0.3643, 0.8284, 0.9966], ["In", 0.2724, 0.7622, 0.8068], ["In", 0.2529, 0.9688, 0.9792], ["O", 0.6619, 0.7954, 0.3093], ["O", 0.9039, 0.7443, 0.2689], ["O", 0.9722, 0.3141, 0.663], ["O", 0.5504, 0.6167, 0.0094], ["O", 0.3046, 0.5619, 0.4227], ["O", 0.0446, 0.7279, 0.4576], ["O", 0.5058, 0.2352, 0.8429], ["O", 0.1032, 0.4836, 0.2801], ["O", 0.1307, 0.8437, 0.0103], ["Ga", 0.5352, 0.813, 0.7445], ["Ga", 0.0382, 0.1373, 0.5252], ["O", 0.2865, 0.6087, 0.9082], ["O", 0.718, 0.2325, 0.4816], ["In", 0.1894, 0.9315, 0.3475], ["O", 0.3353, 0.8452, 0.4038], ["Ga", 0.942, 0.0761, 0.2242], ["O", 0.987, 0.2589, 0.8999], ["Ga", 0.005, 0.4624, 0.6255], ["Ga", 0.7811, 0.1966, 0.343], ["In", 0.8718, 0.1288, 0.9253], ["Ga", 0.8761, 0.9419, 0.629], ["O", 0.8256, 0.7669, 0.8225], ["O", 0.8443, 0.5002, 0.6564], ["O", 0.4256, 0.7023, 0.7468], ["O", 0.5539, 0.1621, 0.6037], ["O", 0.0051, 0.8827, 0.6965], ["Ga", 0.6263, 0.2409, 0.9369], ["In", 0.4412, 0.5126, 0.534], ["O", 0.2518, 0.9393, 0.8096], ["In", 0.7405, 0.1536, 0.6453], ["In", 0.9871, 0.8156, 0.8833], ["O", 0.9173, 0.7417, 0.046]]}, "structure_after_r2scan": {"lattice_angstrom": [[11.701, 0.115, 0.089], [0.115, 11.754, -0.039], [0.089, -0.039, 11.849]], "sites_fractional": [["Ga", 0.1576, 0.514, 0.9073], ["O", 0.108, 0.1281, 0.6772], ["Ga", 0.5044, 0.2799, 0.2095], ["O", 0.1717, 0.3698, 0.9947], ["O", 0.0536, 0.9669, 0.2308], ["O", 0.9385, 0.1749, 0.3449], ["O", 0.1124, 0.5828, 0.0491], ["In", 0.7795, 0.4672, 0.4763], ["O", 0.5564, 0.9454, 0.4387], ["Ga", 0.558, 0.2792, 0.4745], ["O", 0.4164, 0.462, 0.7011], ["In", 0.126, 0.5668, 0.4256], ["O", 0.9691, 0.46, 0.4665], ["O", 0.1117, 0.9954, 0.492], ["In", 0.3569, 0.6879, 0.3093], ["O", 0.8266, 0.8559, 0.5095], ["O", 0.7552, 0.5718, 0.113], ["O", 0.52, 0.2083, 0.0658], ["O", 0.3378, 0.5719, 0.1624], ["O", 0.945, 0.1537, 0.0863], ["O", 0.0708, 0.4518, 0.7988], ["O", 0.8992, 0.9609, 0.9278], ["O", 0.1219, 0.5586, 0.602], ["O", 0.3358, 0.0809, 0.5554], ["O", 0.4555, 0.9023, 0.639], ["Ga", 0.5157, 0.8429, 0.0555], ["In", 0.0105, 0.3377, 0.335], ["O", 0.4858, 0.6877, 0.4903], ["Ga", 0.8933, 0.7421, 0.4216], ["In", 0.3021, 0.205, 0.4332], ["In", 0.7591, 0.6364, 0.7373], ["In", 0.2054, 0.9854, 0.6467], ["In", 0.3693, 0.2609, 0.9641], ["O", 0.6501, 0.7549, 0.6621], ["O", 0.1969, 0.7666, 0.2338], ["O", 0.3398, 0.3032, 0.1827], ["In", 0.6557, 0.0702, 0.1372], ["In", 0.4219, 0.2819, 0.6981], ["O", 0.1274, 0.252, 0.4576], ["O", 0.4196, 0.429, 0.9786], ["O", 0.8949, 0.0919, 0.5726], ["Ga", 0.2443, 0.1763, 0.182], ["Ga", 0.6892, 0.5305, 0.9621], ["O", 0.7786, 0.6412, 0.4623], ["In", 0.1167, 0.2739, 0.7724], ["O", 0.4697, 0.7671, 0.2018], ["O", 0.5565, 0.8814, 0.8836], ["O", 0.0999, 0.6975, 0.8064], ["In", 0.871, 0.3822, 0.8061], ["O", 0.1133, 0.2664, 0.19], ["Ga", 0.4753, 0.5121, 0.0984], ["O", 0.3976, 0.3262, 0.5261], ["O", 0.6772, 0.8567, 0.0616], ["O", 0.4803, 0.217, 0.353], ["Ga", 0.5303, 0.8857, 0.2938], ["Ga", 0.3828, 0.7975, 0.543], ["In", 0.9327, 0.5639, 0.0509], ["In", 0.7307, 0.9121, 0.8864], ["In", 0.2541, 0.7045, 0.0657], ["Ga", 0.029, 0.2888, 0.055], ["O", 0.2636, 0.1264, 0.035], ["O", 0.6378, 0.5341, 0.813], ["In", 0.0756, 0.7308, 0.631], ["In", 0.2156, 0.4378, 0.1533], ["Ga", 0.4848, 0.03, 0.5508], ["O", 0.2701, 0.0858, 0.3003], ["O", 0.8172, 0.371, 0.3273], ["O", 0.6746, 0.2332, 0.2224], ["O", 0.2438, 0.7988, 0.6207], ["O", 0.2855, 0.2503, 0.8056], ["O", 0.5119, 0.9767, 0.1669], ["O", 0.7521, 0.9924, 0.7189], ["O", 0.7635, 0.2403, 0.8026], ["O", 0.696, 0.3716, 0.9961], ["O", 0.7042, 0.1002, 0.9702], ["O", 0.9274, 0.399, 0.1122], ["O", 0.8449, 0.5311, 0.8995], ["O", 0.6011, 0.4321, 0.496], ["In", 0.656, 0.7809, 0.4882], ["In", 0.7427, 0.3957, 0.1695], ["O", 0.5549, 0.4314, 0.2032], ["In", 0.4595, 0.5489, 0.8461], ["In", 0.7567, 0.7445, 0.1702], ["In", 0.0321, 0.8061, 0.1639], ["O", 0.7886, 0.0451, 0.2531], ["O", 0.3654, 0.83, 0.0032], ["In", 0.2694, 0.7575, 0.803], ["In", 0.2506, 0.9667, 0.9778], ["O", 0.6638, 0.7984, 0.3116], ["O", 0.9047, 0.7406, 0.2687], ["O", 0.9735, 0.3134, 0.6636], ["O", 0.5502, 0.6138, 0.0069], ["O", 0.3065, 0.5647, 0.4217], ["O", 0.046, 0.7273, 0.4563], ["O", 0.5095, 0.2382, 0.8418], ["O", 0.1043, 0.4806, 0.2803], ["O", 0.13, 0.8408, 0.009], ["Ga", 0.5322, 0.8166, 0.7474], ["Ga", 0.0403, 0.1397, 0.5329], ["O", 0.286, 0.6075, 0.9075], ["O", 0.7146, 0.2282, 0.4799], ["In", 0.1889, 0.9329, 0.3469], ["O", 0.3397, 0.8475, 0.4003], ["Ga", 0.9412, 0.0755, 0.2203], ["O", 0.986, 0.2619, 0.9005], ["Ga", 0.0043, 0.4595, 0.6215], ["Ga", 0.7783, 0.1972, 0.3403], ["In", 0.875, 0.1294, 0.923], ["Ga", 0.8775, 0.9438, 0.6272], ["O", 0.8231, 0.7669, 0.8257], ["O", 0.8445, 0.5012, 0.6569], ["O", 0.4293, 0.7019, 0.7529], ["O", 0.5513, 0.1637, 0.6058], ["O", 0.0049, 0.8817, 0.6951], ["Ga", 0.6287, 0.2421, 0.9359], ["In", 0.4392, 0.5147, 0.5359], ["O", 0.2483, 0.9346, 0.8098], ["In", 0.7379, 0.1554, 0.6453], ["In", 0.9855, 0.8127, 0.8832], ["O", 0.9167, 0.7421, 0.0472]]}, "run_times": ["r²SCAN and HSE06 on the channel's crystal in our DFT code (4 atoms): 11 s on 16 vCPUs (Intel Xeon).", "melt, quench and vibrations of the glass with PET-MAD, 6 runs (120 atoms): 2,836 to 3,031 s each on 4 vCPUs (AMD EPYC).", "r²SCAN relaxation of the glass in our DFT code, 6 runs (120 atoms): 208 to 765 s each on 16 vCPUs (Intel Xeon).", "levels of the glass in our DFT code, once with HSE06 and twice with dielectric-dependent PBE0, 6 runs (120 atoms): 506 to 1,258 s each on 16 vCPUs (Intel Xeon).", "melt and quench of the insulator on the channel with PET-MAD, 10 runs (302 atoms): 1,080 to 1,969 s each on 16 vCPUs (AMD EPYC).", "r²SCAN relaxation of the stack in our DFT code, 10 runs (392 atoms): 511 to 1,556 s each on 16 vCPUs (Intel Xeon)."]}